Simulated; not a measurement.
{"formula": "HgNp2I6", "space_group": "P-31m", "property": "effective masses", "method": {"name": "r²SCAN+rVV10 without spin–orbit coupling or phonons, as the bare bands' conductivity masses, averaged over each edge's carriers at 300 K", "program": "The DFT code and BoltzTraP2 26.3.1", "known_error": "We have no test on magnets or on bands as narrow as its electrons', whose masses depend strongly on the functional, and whose real carriers often hop as small polarons."}, "notes": ["A carrier's mass is the harmonic mean over directions.", "The distance to the next band is the least at one k-point, among the states within 0.1 eV of the edge.", "The moments are held in their order, which a real crystal may have lost at 300 K. Another order, even of nearly the same energy, can halve or double a heavy mass.", "Values are capped at 50 mₑ. A heavier mass is only rough, and the interpolation's noise can make it far too light.", "In reality an actinide's 5f bands are much changed by spin–orbit coupling and by correlation, which are left out, so the figures for any edge that is made of them are only a rough guide.", "Coordinates of k are in the reciprocal axes of the conventional cell.", "The remaining notes are on the crystal's structure and ground state.", "A partly filled 5f shell has several states in r²SCAN, and a calculation can end in one that is up to 0.1 eV per atom above the lowest, with another gap and another ranking of the magnetic orders.", "The ground state's moments on neptunium are the spins alone, without the orbital moments that spin–orbit coupling brings. The real moments on neptunium, and their order, may be quite different, or they may vanish.", "r²SCAN puts the filled 5f levels of neptunium too high and the empty ones too low, so the real gap may be much wider than r²SCAN's, as it was by 1.5 to 2 eV in our tests of three dioxides.", "r²SCAN+rVV10 can choose the wrong magnetic order, or give one to a crystal that really has none."], "caution": "Some of these results are doubtful; see the notes after them.", "values": {"electron_mass_mₑ": "over 50", "electron_masses_by_direction_mₑ": {"in the ab plane": "over 50", "along c": "over 50"}, "electron_density_of_states_mass_mₑ": 39, "effective_density_of_conduction_states_at_300_K_per_cm3": 6.2e+21, "conduction_bottom_at": "near k = (0.2, 0.07, 0.06)", "distance_to_the_next_conduction_band_of_its_spin_eV": 0.0, "hole_mass_mₑ": 0.87, "hole_masses_by_direction_mₑ": {"in the ab plane": 0.89, "along c": 0.82}, "hole_density_of_states_mass_mₑ": 0.79, "effective_density_of_valence_states_at_300_K_per_cm3": 1.8e+19, "valence_top_at": "A", "distance_to_the_next_valence_band_of_its_spin_eV": 0.4}, "structure": {"cell": {"a": 8.052, "c": 7.601}, "sites": [["Hg", "1a", 0, 0, 0], ["Np", "2d", "1/3", "2/3", 0.5], ["I", "6k", 0.373, 0, 0.2611]], "relaxed_in": "r²SCAN+rVV10", "starting_structure": "a calculated one from the Alexandria database"}, "ground_state": {"method": "r²SCAN+rVV10", "program": "dft", "energy_above_hull_meV_per_atom": 106, "magnetic_order": "antiferromagnetic"}, "notes_on_the_results": {"notes": ["Electrons, whose edge lies at a point near k = (0.2, 0.07, 0.06): 310 mₑ in the ab plane and 110 along c, with a harmonic mean of 190. Their density-of-states mass, with all bands and valleys, is 39.3 mₑ. At the edge's own wavevector, the next band of its spin lies 0.01 eV higher. Among the states within 0.1 eV of the edge, that vertical distance falls to zero.", "HSE06 puts the conduction bottom near k = (0.33, 0, 0), so the electrons' masses may differ from these.", "The gap of these bands, 1.41 eV, is well under HSE06's, 2.46, so their edges may be other states than the real ones, or have other shapes.", "The remaining notes are on the crystal's structure and ground state.", "The crystal's relaxation moved far from the starting structure.", "The crystal's strongest bonds, judged by their lengths, formed layers before its relaxation, and now form a three-dimensional network."]}, "run_times": {"this_property": ["r²SCAN+rVV10 single point with band energies, 6 runs (9 atoms, 5×5×5 k-mesh, spin-polarised): from 57 s (bands at 1 k-point) to 4.5 min (bands at 320 k-points) on 16 vCPUs (Intel Xeon), summing to 16 min.", "BoltzTraP2, band interpolation and Boltzmann transport (9 atoms, 12 bands, 94 irreducible k-points): 5 s on 4 vCPUs (Intel Xeon).", "Together these used 4.2 vCPU-hours."]}}